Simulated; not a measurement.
{"formula": "Hf2Zr2Ti3", "space_group": "C2/m", "property": "electric field gradients and quadrupole couplings", "method": {"name": "r²SCAN", "program": "dft", "known_error": "In our tests on 74 crystals, 83 quadrupole couplings of various elements lay typically 10% from the measured ones, and within 25% four times in five, though small ones can be far off."}, "notes": ["The gradients are for atoms at rest. Vzz is the tensor's principal value of largest size. A coupling is the size of eQVzz/h, for the isotope's tabulated quadrupole moment Q (Stone, IAEA, INDC(NDS)-0833, 2021). A site's number counts its element's sites in the structure's order.", "Spin–orbit coupling is left out, which can move the gradients at and beside Hf. In our tests it moved some heavy elements' by next to nothing, and Bi's in Bi₂Se₃ by over half."], "caution": "Some of these results are doubtful; see the notes after them.", "values": {"sites": {"Hf": {"Vzz_1e21_V_per_m2": 10.0, "asymmetry": 0.31, "isotope": "177Hf", "quadrupole_coupling_size_MHz": 818, "highest_NQR_line_MHz": 174}, "Zr": {"Vzz_1e21_V_per_m2": 4.35, "asymmetry": 0.53, "isotope": "91Zr", "quadrupole_coupling_size_MHz": 18.5, "highest_NQR_line_MHz": 5.29}, "Ti1": {"Vzz_1e21_V_per_m2": 3.33, "asymmetry": 0.35, "Vzz_axis": "towards a neighbouring Zr", "isotope": "49Ti", "quadrupole_coupling_size_MHz": 19.9, "highest_NQR_line_MHz": 4.21}, "Ti2": {"Vzz_1e21_V_per_m2": 1.89, "asymmetry": 0.22, "Vzz_axis": "at 23° to its shortest bond (to Zr)", "isotope": "49Ti", "quadrupole_coupling_size_MHz": 11.3, "highest_NQR_line_MHz": 2.41}}}, "structure": {"cell": {"a": 14.163, "b": 3.024, "c": 7.634, "beta": 119.26}, "sites": [["Hf", "4i", 0.3567, 0, 0.1484], ["Zr", "4i", 0.0789, 0, 0.4309], ["Ti", "2a", 0, 0, 0], ["Ti", "4i", 0.2969, 0, 0.729]], "relaxed_in": "r²SCAN", "starting_structure": "a calculated one from the Alexandria database"}, "ground_state": {"method": "r²SCAN", "program": "dft", "energy_above_hull_meV_per_atom": 112, "magnetic_order": "none"}, "notes_on_the_results": {"notes": ["At Hf and Zr, a coarser mesh of k-points may change the gradient by up to a quarter, or by 0.04 × 10²¹ V/m² where it is small."]}, "run_times": {"this_property": ["r²SCAN single point with electric field gradients, 2 runs (7 atoms): 17 s (1,620 k-points) and 88 s (3,300 k-points) on 16 vCPUs."]}}